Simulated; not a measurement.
{"formula": "MgW4O12", "space_group": "P-42m", "property": "magnetic ground state among collinear orders", "method": {"name": "r²SCAN+U (U = 3 eV on W)", "program": "dft", "known_error": "On oxides and halides with a U in our tests, it told rightly whether a magnet has a net moment or is an antiferromagnet in 158 of 184, missed measured ordered moments by 0.3 μB on average, and gave an order to 10 of 11 that really have none. Its competing phases and elements may have used one too. Put on one zero, their energies agreed within 0.13 meV per atom in nine of ten, but about one magnetic run in fifty ended in another state."}, "notes": ["The moments are spins alone, and a site's is that within a sphere whose radius is about 0.4 of its atom's shortest bond.", "A label such as O2 counts that element's sites, in the structure's order.", "The values with spin–orbit coupling rest on a further run, with no atom moved and the spins started along c. All the others leave it out."], "caution": "Some of these results are doubtful; see the notes after them.", "values": {"magnetic_order": "antiferromagnetic", "kind_of_order_is_decided_in_this_method": true, "net_moment_μB_per_formula_unit": 0.0, "site_moments_μB": {"W": [0.23, -0.23], "O2": [0.07, -0.07], "O4": [0.05, -0.05]}, "with_spin_orbit": {"sizes_of_spin_moments_μB": {"W": 0.21}}, "without_it_on_the_same_k_points": {"sizes_of_spin_moments_μB": {"W": 0.23}}, "list_of_orders": [{"order": "parallel spins", "energy_meV_per_magnetic_atom": 0}, {"order": "the ground state's order (spins opposed in all of the W–W pairs at 3.87 Å and none at 5.28 Å)", "energy_meV_per_magnetic_atom": 0.4}, {"order": "no moments", "energy_meV_per_magnetic_atom": 7.9}, {"order": "parallel spins (0.1 μB on W)", "energy_meV_per_magnetic_atom": 11.1}]}, "structure": {"cell": {"a": 5.284, "c": 7.645}, "sites": [["Mg", "1a", 0, 0, 0], ["W", "4m", 0, 0.5, 0.2533], ["O", "2e", 0.5, 0, 0], ["O", "2f", 0.5, 0, 0.5], ["O", "4n", 0.1837, 0.1837, 0.2289], ["O", "4n", 0.3026, 0.3026, 0.7479]], "relaxed_in": "r²SCAN+U (U = 3 eV on W)", "starting_structure": "a calculated one from the Materials Project"}, "ground_state": {"method": "r²SCAN+U", "program": "dft", "energy_above_hull_meV_per_atom": 113}, "notes_on_the_results": {"notes": ["By their coarse meshes of k-points, the list's energies can be several meV off.", "The crystal's relaxation began in space group P-4 with 17 atoms in the primitive cell, and ended within 0.03 Å of the higher symmetry of space group P-42m.", "Another structure of this formula, one from the Materials Project in space group Pm, lies 34 meV per atom below the crystal.", "Spins are parallel out to 3.77 Å, and opposed in all of the W–W pairs at 3.87 Å and in none at 5.28 Å. The spins form (001) layers 3.9 Å apart, two up and two down. The pairs that O bridges at over 140° are W–O–W at 3.74 Å (148 to 156°) and 3.77 Å (180°), all parallel; and W–O–W at 3.87 Å (180°), all opposed.", "This is the lowest state found from 12 collinear starts. The list's distances and energies, per W, are from rougher runs with fewer k-points, on the structure relaxed from parallel spins. With the two compared states relaxed and with the full k-points, this state lies 6.1 meV per W below parallel spins. The list leaves out further states, from +21 up.", "The electrons with a U may settle in several states, and this is the lowest that a search found in this cell.", "The ground state's Fermi level lies about 1.2 eV above a gap of about 1.3 eV, with 4 electrons between them for every 34 atoms.", "The crystal comes out as a metal with its U, which suits insulators: a U favours moments, and an order of charges or orbitals that would open a gap can be missed."]}}